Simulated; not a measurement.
{"series": "The ions of PtOₙ, in the gas", "what_changes": "the number of O ligands, n", "about": "These values are gathered from the members' own records, and the series may have further members that aren't given here. A pair of members is compared in the methods that have both. The methods disagree on it if two put it in opposite orders, each by more than any stated margin, and it's otherwise too close to tell if one is within that margin. Signs are counted likewise. A percentage is null where the mean size is within the margin. Agreement between methods doesn't show that they're right.", "quantities": [{"quantity": "the vertical ionisation energy, in eV", "methods_and_checks": ["Single points in PySCF, in a triple-zeta basis with diffuse functions (quadruple zeta for CCSD(T)), on ωB97X-D3(BJ) structures, with a shared spin–orbit shift and, unless the value is vertical, zero-point energy. A member may never have been made. The check that follows covers only the members that are marked as within it. On 24 measured vertical ionisation energies of transition metals' compounds (d⁰ and d¹⁰ halides and oxides, metallocenes and two carbonyls), ωB97M-V is off by a mean of 0.22 eV (2.3%), which passes the limit of 5% that was set beforehand, as do its trends."], "members": [{"member": "PtO", "ωB97M-V": 9.63, "PBE0-D3(BJ)": 9.79, "r²SCAN-D4": 10.06, "B2GP-PLYP-D3(BJ)": 10.11, "CCSD(T)": 9.93}, {"member": "PtO2", "note": "ωB97M-V is 0.60 eV from CCSD(T) for this value, so the main value is unsure. The double hybrid lies 1.65 eV outside the other functionals' range for this value. Either side may be wrong, as where one determinant describes a species badly. Its own record has more doubts.", "ωB97M-V": 11.36, "PBE0-D3(BJ)": 11.34, "r²SCAN-D4": 11.4, "B2GP-PLYP-D3(BJ)": 13.06, "CCSD(T)": 11.96}, {"member": "PtO3", "note": "The double hybrid lies 0.93 eV outside the other functionals' range for this value. Either side may be wrong, as where one determinant describes a species badly. In ωB97M-V, PtO3⁺ at the neutral's structure is a mixture of spins (⟨S²⟩ is 1.53, against 0.75 for a pure doublet), and no energy is corrected for that.", "ωB97M-V": 11.01, "PBE0-D3(BJ)": 11.01, "r²SCAN-D4": 10.98, "B2GP-PLYP-D3(BJ)": 11.94, "CCSD(T)": 11.23}], "agreement": {"margin": 0.05, "all methods": {"on_each_member's_sign": {"agree": 3, "disagree": 0}, "on_each_pair's_order": {"agree": 3, "disagree": 0}}, "PBE0-D3(BJ) against ωB97M-V": {"on_each_member's_sign": {"agree": 3, "disagree": 0}, "on_each_pair's_order": {"agree": 3, "disagree": 0}, "mean_difference": 0.0467, "mean_absolute_difference_as_percent_of_the_mean_size": 0.6, "mean_absolute_difference_in_changes_between_members_as_percent_of_their_mean_size": 10.4}, "r²SCAN-D4 against ωB97M-V": {"on_each_member's_sign": {"agree": 3, "disagree": 0}, "on_each_pair's_order": {"agree": 3, "disagree": 0}, "mean_difference": 0.147, "mean_absolute_difference_as_percent_of_the_mean_size": 1.6, "mean_absolute_difference_in_changes_between_members_as_percent_of_their_mean_size": 26.6}, "B2GP-PLYP-D3(BJ) against ωB97M-V": {"on_each_member's_sign": {"agree": 3, "disagree": 0}, "on_each_pair's_order": {"agree": 3, "disagree": 0}, "mean_difference": 1.04, "mean_absolute_difference_as_percent_of_the_mean_size": 9.7, "mean_absolute_difference_in_changes_between_members_as_percent_of_their_mean_size": 70.5}, "CCSD(T) against ωB97M-V": {"on_each_member's_sign": {"agree": 3, "disagree": 0}, "on_each_pair's_order": {"agree": 3, "disagree": 0}, "mean_difference": 0.373, "mean_absolute_difference_as_percent_of_the_mean_size": 3.5, "mean_absolute_difference_in_changes_between_members_as_percent_of_their_mean_size": 22.0}}}, {"quantity": "the adiabatic ionisation energy, in eV", "methods_and_checks": ["Single points in PySCF, in a triple-zeta basis with diffuse functions (quadruple zeta for CCSD(T)), on ωB97X-D3(BJ) structures, with a shared spin–orbit shift and, unless the value is vertical, zero-point energy. A member may never have been made. Each ion has the lowest form that any start reached. Other isomers weren't searched for, and may lie lower. The check that follows covers only the members that are marked as within it. On 23 measured adiabatic ionisation energies of transition metals' compounds (small oxides, carbonyls, Cp compounds and three monofluorides), ωB97M-V is off by a mean of 0.22 eV (2.9%), which passes the limit of 5% that was set beforehand, as do its trends."], "members": [{"member": "PtO", "note": "It's within the check. ωB97M-V's adiabatic ionisation energy is 0.37 eV (4%) below the measured value that our check had for this molecule. CCSD(T) is within 0.07 eV of it.", "ωB97M-V": 9.63, "PBE0-D3(BJ)": 9.79, "r²SCAN-D4": 10.06, "B2GP-PLYP-D3(BJ)": 10.12, "CCSD(T)": 9.93}, {"member": "PtO2", "note": "It's within the check. ωB97M-V is 0.76 eV from CCSD(T) for this value, so the main value is unsure. CCSD(T) is unsure, since its triples move it by 0.70 eV for this value. Its own record has more doubts.", "ωB97M-V": 11.31, "PBE0-D3(BJ)": 11.32, "r²SCAN-D4": 11.49, "B2GP-PLYP-D3(BJ)": 13.03, "CCSD(T)": 12.08}, {"member": "PtO3", "note": "It's within the check. The double hybrid lies 0.92 eV outside the other functionals' range for this value. Either side may be wrong, as where one determinant describes a species badly. In ωB97M-V, PtO3⁺ is a mixture of spins (⟨S²⟩ is 1.51, against 0.75 for a pure doublet), and no energy is corrected for that.", "ωB97M-V": 10.95, "PBE0-D3(BJ)": 10.93, "r²SCAN-D4": 10.89, "B2GP-PLYP-D3(BJ)": 11.86, "CCSD(T)": 11.12}], "agreement": {"margin": 0.05, "all methods": {"on_each_member's_sign": {"agree": 3, "disagree": 0}, "on_each_pair's_order": {"agree": 3, "disagree": 0}}, "PBE0-D3(BJ) against ωB97M-V": {"on_each_member's_sign": {"agree": 3, "disagree": 0}, "on_each_pair's_order": {"agree": 3, "disagree": 0}, "mean_difference": 0.05, "mean_absolute_difference_as_percent_of_the_mean_size": 0.6, "mean_absolute_difference_in_changes_between_members_as_percent_of_their_mean_size": 10.7}, "r²SCAN-D4 against ωB97M-V": {"on_each_member's_sign": {"agree": 3, "disagree": 0}, "on_each_pair's_order": {"agree": 3, "disagree": 0}, "mean_difference": 0.183, "mean_absolute_difference_as_percent_of_the_mean_size": 2.1, "mean_absolute_difference_in_changes_between_members_as_percent_of_their_mean_size": 29.2}, "B2GP-PLYP-D3(BJ) against ωB97M-V": {"on_each_member's_sign": {"agree": 3, "disagree": 0}, "on_each_pair's_order": {"agree": 3, "disagree": 0}, "mean_difference": 1.04, "mean_absolute_difference_as_percent_of_the_mean_size": 9.8, "mean_absolute_difference_in_changes_between_members_as_percent_of_their_mean_size": 73.2}, "CCSD(T) against ωB97M-V": {"on_each_member's_sign": {"agree": 3, "disagree": 0}, "on_each_pair's_order": {"agree": 3, "disagree": 0}, "mean_difference": 0.413, "mean_absolute_difference_as_percent_of_the_mean_size": 3.9, "mean_absolute_difference_in_changes_between_members_as_percent_of_their_mean_size": 35.7}}}, {"quantity": "the adiabatic electron affinity, in eV", "methods_and_checks": ["Single points in PySCF, in a triple-zeta basis with diffuse functions (quadruple zeta for CCSD(T)), on ωB97X-D3(BJ) structures, with a shared spin–orbit shift and, unless the value is vertical, zero-point energy. A member may never have been made. Each ion has the lowest form that any start reached. Other isomers weren't searched for, and may lie lower. The check that follows covers only the members that are marked as within it. On 36 measured adiabatic electron affinities of transition metals' compounds (mostly oxides and carbonyls, with only two halides), ωB97M-V is off by a mean of 0.20 eV (9.8%), which passes the limit of 12% that was set beforehand, as do its trends."], "members": [{"member": "PtO", "note": "The spin–orbit shift, which is only rough for a transition metal's ions, is 0.24 eV for this value.", "ωB97M-V": 2.1, "PBE0-D3(BJ)": 2.08, "r²SCAN-D4": 2.08, "B2GP-PLYP-D3(BJ)": 2.04, "CCSD(T)": 2.2}, {"member": "PtO2", "note": "ωB97M-V is 0.43 eV from CCSD(T) for this value, so the main value is unsure.", "ωB97M-V": 2.98, "PBE0-D3(BJ)": 2.89, "r²SCAN-D4": 2.73, "B2GP-PLYP-D3(BJ)": 2.41, "CCSD(T)": 2.55}, {"member": "PtO3", "ωB97M-V": 3.26, "PBE0-D3(BJ)": 3.03, "r²SCAN-D4": 2.9, "B2GP-PLYP-D3(BJ)": 2.95, "CCSD(T)": 3.18}], "agreement": {"margin": 0.05, "all methods": {"on_each_member's_sign": {"agree": 3, "disagree": 0}, "on_each_pair's_order": {"agree": 3, "disagree": 0}}, "PBE0-D3(BJ) against ωB97M-V": {"on_each_member's_sign": {"agree": 3, "disagree": 0}, "on_each_pair's_order": {"agree": 3, "disagree": 0}, "mean_difference": -0.113, "mean_absolute_difference_as_percent_of_the_mean_size": 4.1, "mean_absolute_difference_in_changes_between_members_as_percent_of_their_mean_size": 18.1}, "r²SCAN-D4 against ωB97M-V": {"on_each_member's_sign": {"agree": 3, "disagree": 0}, "on_each_pair's_order": {"agree": 3, "disagree": 0}, "mean_difference": -0.21, "mean_absolute_difference_as_percent_of_the_mean_size": 7.6, "mean_absolute_difference_in_changes_between_members_as_percent_of_their_mean_size": 29.3}, "B2GP-PLYP-D3(BJ) against ωB97M-V": {"on_each_member's_sign": {"agree": 3, "disagree": 0}, "on_each_pair's_order": {"agree": 3, "disagree": 0}, "mean_difference": -0.313, "mean_absolute_difference_as_percent_of_the_mean_size": 11.3, "mean_absolute_difference_in_changes_between_members_as_percent_of_their_mean_size": 44.0}, "CCSD(T) against ωB97M-V": {"on_each_member's_sign": {"agree": 3, "disagree": 0}, "on_each_pair's_order": {"agree": 3, "disagree": 0}, "mean_difference": -0.137, "mean_absolute_difference_as_percent_of_the_mean_size": 7.3, "mean_absolute_difference_in_changes_between_members_as_percent_of_their_mean_size": 45.7}}}, {"quantity": "the peak of the total cross section for ionisation by electrons, in Å²", "methods_and_checks": ["The binary-encounter-Bethe (BEB) model, on PySCF's Hartree–Fock orbitals with its threshold moved to DFT's ionisation energy, or on G₀W₀'s levels from ωB97X-D3(BJ). Both have core potentials beyond Ne. On 1 measured peak cross section of a transition metal's compound, BEB on Hartree–Fock's levels is off by 0.30 Å² (2.0%), but that is too few to judge."], "members": [{"member": "PtO", "BEB on Hartree–Fock's levels": 7.17, "BEB on G₀W₀'s levels": 8.34}, {"member": "PtO2", "BEB on Hartree–Fock's levels": 6.86, "BEB on G₀W₀'s levels": 8.07}, {"member": "PtO3", "BEB on Hartree–Fock's levels": 7.89, "BEB on G₀W₀'s levels": 9.39}], "agreement": {"BEB on G₀W₀'s levels against BEB on Hartree–Fock's levels": {"on_each_member's_sign": {"agree": 3, "disagree": 0}, "on_each_pair's_order": {"agree": 3, "disagree": 0}, "mean_difference": 1.29, "mean_absolute_difference_as_percent_of_the_mean_size": 17.7, "mean_absolute_difference_in_changes_between_members_as_percent_of_their_mean_size": 32.0}}}, {"quantity": "the mean static electronic polarisability, in Å³", "methods_and_checks": ["ωB97M-V without its VV10 term, in PySCF, with all electrons in x2c-TZVPPall and diffuse functions. The polarisability is the electronic part alone, from the dipole in small static fields. The check that follows covers only the members that are marked as within it. On 16 measured polarisabilities (of hydrides, halides, three metallocenes and OsO4), ωB97M-V is off by a mean of 0.31 Å³ (3.6%), which passes the limit of 6% that was set beforehand, as do its trends."], "members": [{"member": "PtO", "ωB97M-V": 6.37}, {"member": "PtO2", "ωB97M-V": 6.04}, {"member": "PtO3", "ωB97M-V": 7.25}]}]}